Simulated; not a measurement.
{"film": "amorphous In–Sn oxide (In:Sn = 5:1)", "defect": "a proton", "series": "Protons in whole cells of amorphous oxides, from film to film", "method": "Plane-wave PAW DFT in our DFT code, at the one k-point (¼, ¼, ¼) and at the film's own fixed lattice. r²SCAN found the structures, with the middle of a smooth cutoff at 330 eV in the searches and then at 540 eV. HSE06, DD-PBE0 and HISS are single points at those structures, at 510 eV. DD-PBE0 has 1/ε∞ = 0.242 of exact exchange, by the film's calculated ε∞, and HISS is a double range-separated hybrid. An even number of electrons was relaxed without spin, and then tested for a lower magnetic state in r²SCAN, but not in the hybrids. \"HSE06, relaxed\" has each structure converged again in HSE06. The search alone was at the k-point (½, ½, ½). A site is named by the metals about its O in the perfect film. The proton was relaxed from three starts on every O, and from more on the lower ones, with no anneal of the film. The hydride was relaxed in holes throughout the cell, and again about the lowest. A minimum or a hop wasn't kept if its atoms that move over 0.5 Å are 20 or more, and form a chain across the cell, and so join their own images. A glass can relax for good when it's disturbed. So at low or limiting minima the defect was undone and the film relaxed, and any gain of over 0.05 eV was added back there, and at each minimum that is nearer to that film than to the first. That test can miss a gain, so a low site may still owe some of its depth to one. It can also find a gain that a form hadn't taken, which puts that form too high. At −1, H was also searched throughout the cell as a hydroxyl beside two electrons that metals trap, mostly by drawing two metals together as the O between them made way, or by making room for a lone pair on any Sn, Sb or Ge. That search was at (¼, ¼, ¼), and passed over any form whose undoing left the glass itself lower. Each such form has its own correction for images. It had no hops, so how fast it arises is unknown. The table's energies are r²SCAN single points at 540 eV on the search's structures. An O's lowest minimum may also be one that the search for hops came upon, and the low sites were searched hardest. The cell's lowest were relaxed again at 540 eV. A formation energy has the Fermi level at the same method's conduction edge, with the atoms at rest, counts O from ½O₂ and H from ½H₂, and has Kumagai and Oba's correction for a charge's images, as the mean over the cell's converged structures at that charge. The level is the Fermi level at which the lowest forms that were found at the two charges tie, wherever they lie in the cell. It's counted from that edge, so one in the gap is negative. Lengths, charges and harmonic wavenumbers are r²SCAN's. A metal counts as bonded to O and to H within 2.65 and 2.45 Å for In and 2.6 and 2.35 Å for Sn. A bond to O is broken or made if it passes that by 0.15 Å on both sides.", "film's_making": "The film is modelled by 6 cubic and periodic cells of 155 atoms, with no surface and no hydrogen of their own. They're fully oxidised (In at +3, Sn at +4), so no cation dopes them, and they have no carriers. A learned potential cooled each from a melt, at 30 K/ps from 1,900 to 700 K, at no pressure. Its cations began mixed at random, and cells so small can't show whether they would separate. 3 more of this film's cells were dropped for beginning to crystallise. r²SCAN relaxed the cells to zero pressure, though a cube keeps a shear stress, mostly of 1 to 2 GPa, and aged them: it put a vacancy (neutral, and +2) or a proton at each O, or a hydride beside each metal atom, relaxed, undid that and relaxed again, and kept forms that were over 0.04 eV lower with no O–O or metal–metal bond. A wider search can still find lower ones. A sputtered or ALD film isn't made so, and its structure may differ.", "known_errors": "The following tests are of the same methods in amorphous In–Ga–Zn oxides, and not in this film. In six cells of different compositions, r²SCAN's search for the proton went on with more starts at every O and about 70% more hops, which lowered the lowest site in one, by 0.06 eV. An anneal by a learned potential, of 32 ps at up to 900 K, then led to a deeper site in two, by 0.12 and 0.18 eV (9 and 15% of the long-range barrier), or in all six, by up to 0.5, if changes that span the cell count. None of those cells was of lowered density. Some of a site's depth in a hybrid may be a gain of the film's that r²SCAN lacks. The remaining tests were of defects at single sites in such films. Forms in five compositions were relaxed again in cells eight times as large, in r²SCAN at the lower cutoff and with no new search. Some bare vacancies then gave their electrons to the band, and fell by 0.4 to 1.5 eV (30% of r²SCAN's gap or more), so the small cell can hold forms that a film wouldn't. They were all three neutral ones whose filled level lay within 0.3 eV of the conduction edge, three of 13 from there to 0.7, and seven of nine at +1 within 0.6, but none of 13 deeper forms. With electrons kept at the defect, 39 levels moved by 0.05 eV (root mean square; 4% of that gap), and 81 formation energies by 0.06, but 20 others, in which more than five atoms move over 0.5 Å, by 0.18 (15%). At the same structures, 16 r²SCAN levels differed in VASP by 0.04 eV, and 40 formation energies by 0.07 (root mean squares; 3 and 5% of the gap). From each method's conduction edge, 29 levels lay on average 0.57 eV higher in r²SCAN than in the RPA with G₀W₀'s edge, and 0.40 higher in HSE06 (19 and 14% of G₀W₀'s gap). DD-PBE0's and HISS's differed from the RPA's by 2 and 5% of it (root mean squares), though their gaps are 17% wider. Those tests were made before the hydroxyl was searched at −1. With about twice the starts its energy stayed within 0.05 eV at 17 of 24 sites, fell at six, by up to 0.3 eV (about 25% of r²SCAN's gap), and rose at one, by 0.4. A site then also starts from the whole cell's other minima, which lowered about one in eight, by a median of 0.3 eV and up to 1.2. Others may be missed by as much. In cells eight times as large, 20 forms with two electrons trapped beside one H were relaxed again too. Five of the nine whose filled level lay over r²SCAN's conduction edge or within 0.3 eV of it gave them to the band, but none of 11 deeper ones. With their electrons kept, their levels moved by 0.05 eV (root mean square; 3% of r²SCAN's gap). With the hydroxyl, 13 r²SCAN levels differed in VASP by 0.02 eV (2% of the gap), and 11 lay on average 0.57 eV over the RPA's, HSE06's 0.36 over, DD-PBE0's 0.04 under and HISS's 0.06 over (19, 12, 1 and 2% of G₀W₀'s gap). The correction for images puts its whole charge at the H, which by a model of two point charges lowers its level by about 0.02 eV.", "lab_check": "Nothing that this method gives for defects in this film has been checked against measurements. Against six measured amorphous oxides with Sn or Mg, HSE06's gaps were on average 31% too narrow, and HISS's and DD-PBE0's 12 and 15% off (root mean squares). What follows is of the same method in oxides of In, Ga and Zn alone. We found no measured thermodynamic level or formation energy of this defect in an amorphous film, so those and their trends with composition are unchecked. r²SCAN and HSE06 make H a shallow donor in crystalline ZnO, In₂O₃ and β-Ga₂O₃, as H or muonium is observed to be, while DD-PBE0 and HISS put its (+1/−1) level 0.3 eV under β-Ga₂O₃'s conduction edge. In dense amorphous InGaZnO₄ each method makes the lowest H⁺ stabler than the lowest H⁻ up to the conduction edge, in all eight cells, and in HSE06 no neutral atom was stable at any of 58 sites, as measured carriers and muons imply. A hydroxyl beside two trapped electrons, which was searched after that check, is stabler than the cell's lowest H⁺ at the edge in one of them in DD-PBE0 and HISS, and in none in r²SCAN or HSE06. With no bar set, H⁻'s filled level there (at the 50 or so sites where it stood out from the valence band) was on average 27% shallower in HSE06 than a measured state that grows with H but may be OH's, and 3 to 6% deeper in HISS and DD-PBE0. Five of hydrogen's harmonic wavenumbers in crystalline ZnO and In₂O₃ were 5.3% from measured ones in r²SCAN (root mean square, with the stretches' anharmonicity taken out), which just misses our bar of 5%. HSE06's gap of amorphous InGaZnO₄ is 21% under measured ones, and DD-PBE0's and HISS's are 8 to 9% over.", "cell": {"name": "cell 4", "atoms": "In50 Sn10 O95", "side_Å": 12.67, "film's_density_g/cm³": 6.92, "defects_per_cm³": "5e+20"}, "table_in_r²SCAN": {"columns": "the O and its metals; and at its lowest minimum, H's distances to that O and to the next in Å, the furthest move of an atom of the film in Å, and the energy. Energies are in eV, over the table's lowest.", "rows": ["60 In3 0.974 2.25 1.3 0.77", "61 In2Sn 0.978 2.25 0.8 0.43", "62 In4 0.974 2.17 0.6 0.84", "63 In2Sn 0.973 2.37 0.5 1.40", "64 In4 0.980 1.95 0.9 0.55", "65 In3Sn 0.981 2.11 0.8 1.45", "66 In2Sn 0.970 2.20 0.8 0.81", "67 In4 0.983 1.82 1.4 1.39", "68 In3Sn 0.980 1.84 0.4 1.42", "69 In2Sn2 1.067 1.36 0.8 1.20", "70 In3Sn 0.996 1.85 0.4 2.39", "71 In3Sn 0.968 2.34 1.5 0.68", "72 In3Sn 1.003 1.75 0.4 1.91", "73 In4 0.979 1.83 0.8 0.87", "74 In4 1.012 1.58 0.9 0.90", "75 In4 1.002 1.65 0.9 0.92", "76 In3Sn 0.995 1.72 0.6 1.30", "77 In3Sn 0.980 1.81 0.8 1.12", "78 In5 0.986 1.99 0.9 1.15", "79 In2Sn 0.972 2.25 1.0 0.36", "81 In3 0.985 1.85 1.2 0.60", "82 In3 0.996 1.83 0.8 1.04", "83 In3Sn 1.005 1.62 1.4 0.99", "84 In4 0.971 2.11 1.4 0.79", "85 In3Sn 1.062 1.35 0.5 1.73", "86 In2Sn 0.987 1.73 1.9 0.64", "87 InSn2 0.977 2.08 0.8 0.71", "88 In2Sn 0.974 2.19 0.7 0.82", "89 In4 0.994 1.75 1.0 1.41", "90 In4Sn 1.029 1.52 0.8 1.02", "91 In4 0.999 1.61 0.7 0.79", "92 In4 0.974 2.35 0.8 1.62", "93 InSn2 0.989 1.73 0.4 1.10", "94 InSn2 0.977 2.12 0.7 1.31", "95 In3Sn 1.012 1.56 0.6 1.08", "96 In4 1.000 1.57 1.4 0.41", "97 In3 0.984 2.01 1.1 0.85", "98 In4 0.968 2.24 1.3 1.02", "99 Sn3 1.015 1.66 0.2 1.80", "100 In4 0.986 1.80 0.6 1.09", "101 In4 1.048 1.45 0.8 1.29", "102 In3Sn 0.982 1.90 0.8 1.22", "103 In4 0.977 2.03 0.5 1.00", "104 In4 1.006 1.64 0.7 0.77", "105 InSn2 0.991 1.73 0.6 0.84", "106 In4 1.060 1.43 0.5 1.31", "107 In3 0.986 1.92 0.4 0.88", "108 In3 1.016 1.57 0.8 0.70", "109 In4 0.985 1.85 1.4 0.89", "110 In3Sn 0.977 2.08 0.9 1.43", "111 In4 0.973 2.04 0.8 1.02", "112 In4 0.987 1.79 1.0 1.27", "113 In2Sn 0.978 2.00 0.7 1.07", "114 In4 0.973 2.52 1.3 0.85", "115 In5 1.021 1.44 0.5 1.38", "116 In2Sn 1.024 1.50 1.0 0.68", "117 In4 0.974 1.99 0.5 1.10", "118 In4 0.979 1.82 1.0 0.60", "119 In4 1.027 1.51 0.5 1.03", "120 In2Sn 0.974 2.08 0.2 1.33", "121 In4 1.011 1.63 1.3 0.50", "122 In3 0.980 1.99 0.9 0.90", "123 In4 0.973 2.31 1.3 0.89", "124 InSn2 0.983 2.07 0.3 1.25", "125 InSn2 0.974 2.10 0.3 1.00", "126 In2Sn 1.025 1.52 0.6 0.90", "127 In3Sn 0.986 1.98 0.5 1.55", "128 In3 0.980 1.85 0.2 0.71", "129 In4 0.969 2.12 0.7 1.00", "130 In4 1.021 1.52 0.6 1.88", "131 In3Sn 1.040 1.45 0.9 1.10", "132 In3 1.029 1.48 0.9 0.00", "133 In3Sn 0.992 1.83 0.8 1.63", "134 In2Sn 0.990 1.91 0.8 0.79", "135 In4 1.004 1.58 0.6 1.06", "136 In2Sn 0.981 1.97 0.2 1.13", "137 In3 0.971 2.29 0.6 0.67", "138 In3Sn 0.990 1.85 0.7 1.53", "139 In3Sn 0.974 2.51 1.4 0.90", "140 In2Sn 0.989 1.94 0.9 1.35", "141 In3Sn 1.001 1.66 0.5 1.38", "143 In3Sn 0.983 2.09 0.7 1.46", "144 In3Sn 1.012 1.59 0.7 1.24", "145 In3 0.986 1.72 0.6 0.68", "146 In2Sn 0.974 2.20 0.9 1.04", "147 In3 1.042 1.50 0.3 0.88", "148 In4 0.996 1.65 0.8 0.95", "149 In4 0.975 2.40 0.7 1.31", "150 In3Sn 0.985 1.72 1.1 1.14", "151 In2Sn 0.970 2.04 0.9 1.58", "152 In2Sn 0.977 2.04 0.5 0.93", "153 In3Sn 1.009 1.59 0.5 0.70", "154 In4 1.011 1.59 0.9 0.91"], "mean_eV": 1.06, "standard_deviation_eV": 0.37, "mean_by_metals_eV": {"In3": "0.72 at 12 sites", "In2Sn": "0.95 at 16 sites", "In4": "1.01 at 32 sites", "InSn2": "1.03 at 6 sites", "In3Sn": "1.33 at 22 sites"}}, "O_on_which_no_minimum_was_kept": {"In2Sn": 2}, "cell's_gap_eV": {"r²SCAN": 1.12, "HSE06": 2.09, "DD-PBE0": 2.71, "HISS": 3.06, "HSE06, relaxed": 2.17}, "lowest_at_charge_+1": [{"site": "O 132 (In3)", "its_metals_in_the_perfect_film_(and_how_many_O_each_has)": "In at 2.03 Å (5 O), In at 2.08 Å (6 O), In at 2.17 Å (6 O)", "hydrogen_is": "a hydroxyl", "hydrogen": [{"nearest_O_Å": 1.028, "next_O_Å": 1.48, "between_those_O_Å": 2.5, "nearest_O's_metals": "In at 2.11 Å (5 O), In at 2.19 Å (6 O), In at 2.39 Å (6 O)", "Bader_charge_e": 0.64}], "H's_wavenumbers_cm⁻¹": [2503, 1223, 1133], "film's_change": {"furthest_move": "O by 0.86 Å", "move_over_0.5_Å": "1 O", "bonds_broken": "1 In–O"}, "atoms_within_3.5_Å_xyz": "H 0.00 0.00 0.00; O -0.09 0.07 1.02; O 0.25 -0.01 -1.46; In -0.48 2.10 1.44; In -1.94 -0.87 1.72; O -2.71 -0.78 -0.27; In 2.13 -0.20 1.86; In 0.15 -2.04 -2.11; Sn -0.93 1.46 -2.42; O 1.76 1.95 1.56; In 2.39 0.18 -1.92; O -2.34 1.88 -1.07; O 3.22 -0.22 -0.05; O 0.29 2.92 -1.58; O -0.66 -2.54 2.09; O -0.99 -3.20 -0.81", "formation_energy_eV": {"r²SCAN": -1.98, "HSE06": -1.89, "DD-PBE0": -1.62, "HISS": -1.57, "HSE06, relaxed": -1.84}}, {"site": "O 132 (In3)", "its_metals_in_the_perfect_film_(and_how_many_O_each_has)": "In at 2.03 Å (5 O), In at 2.08 Å (6 O), In at 2.17 Å (6 O)", "hydrogen_is": "a hydroxyl", "hydrogen": [{"nearest_O_Å": 1.033, "next_O_Å": 1.46, "between_those_O_Å": 2.49, "nearest_O's_metals": "In at 2.11 Å (5 O), In at 2.19 Å (6 O), In at 2.41 Å (6 O)", "Bader_charge_e": 0.64}], "H's_wavenumbers_cm⁻¹": [2418, 1235, 1151], "film's_change": {"furthest_move": "O by 0.26 Å"}, "atoms_within_3.5_Å_xyz": "H 0.00 0.00 0.00; O -0.07 0.06 1.03; O 0.19 -0.01 -1.45; In -0.38 2.08 1.52; In -1.92 -0.89 1.74; O -2.72 -0.74 -0.25; In 2.16 -0.25 1.89; In 0.14 -2.06 -2.07; In 2.36 0.18 -1.88; Sn -0.94 1.46 -2.48; O 1.82 1.91 1.64; O 0.22 2.83 -1.49; O 3.21 -0.26 -0.02; O -0.65 -2.56 2.11; O -1.01 -3.21 -0.78", "formation_energy_eV": {"r²SCAN": -1.91, "HSE06": -1.82, "DD-PBE0": -1.55, "HISS": -1.48, "HSE06, relaxed": -1.76}}], "lowest_H⁻_at_charge_−1,_from_153_starts": [{"hydrogen_is": "H on metal", "hydrogen": [{"nearest_O_Å": 2.69, "its_metals": "In at 1.81 Å (4 O), In at 2.21 Å (5 O)", "Bader_charge_e": -0.45}], "H's_wavenumbers_cm⁻¹": [1498, 786, 574], "film's_change": {"furthest_move": "O by 1.05 Å", "move_over_0.5_Å": "3 O", "bonds_broken": "5 In–O", "bonds_made": "2 In–O"}, "atoms_within_3.5_Å_xyz": "H 0.00 0.00 0.00; In -0.11 -1.29 -1.26; In -0.29 -0.54 2.12; O 1.16 1.06 2.18; O -1.10 -2.20 1.21; O 1.71 -1.57 1.61; O 2.44 1.60 -0.15; Sn 2.71 0.08 1.11; O -0.62 -0.04 -2.94; O -2.10 1.51 1.63; O 1.93 -0.73 -2.34; O -2.25 -1.78 -1.42; O -0.27 3.03 -1.27; O 0.64 -3.15 -0.81; In 1.46 2.98 1.11", "formation_energy_eV": {"r²SCAN": 0.83, "HSE06": 0.78, "DD-PBE0": 0.5, "HISS": 0.4, "HSE06, relaxed": 0.72}}, {"hydrogen_is": "H on metal", "hydrogen": [{"nearest_O_Å": 2.461, "its_metals": "In at 1.79 Å (5 O), In at 2.33 Å (6 O), In at 2.36 Å (6 O)", "Bader_charge_e": -0.44}], "H's_wavenumbers_cm⁻¹": [1582, 727, 698], "film's_change": {"furthest_move": "O by 1.38 Å", "move_over_0.5_Å": "1 O", "bonds_broken": "1 In–O", "bonds_made": "1 In–O"}, "atoms_within_3.5_Å_xyz": "H 0.00 0.00 0.00; In -0.18 0.18 -1.77; In -0.20 -1.60 1.68; In 0.97 1.44 1.60; O 1.92 -0.53 1.45; O -0.81 -2.41 -0.12; O -0.88 2.27 0.85; O 2.09 0.43 -1.60; O -0.39 0.17 2.72; O -2.29 0.75 -1.47; O 0.12 2.31 -2.13; O -2.71 -0.88 1.33; Sn 3.04 -0.92 -0.22; O -0.33 -1.67 -2.80; In -1.81 2.81 -0.96", "formation_energy_eV": {"r²SCAN": 1.32, "HSE06": 1.25, "DD-PBE0": 0.96, "HISS": 0.83, "HSE06, relaxed": 1.2}}], "level_(+1/−1)_with_H⁻_alone_at_−1,_from_the_conduction_edge_eV": {"r²SCAN": 1.4, "HSE06": 1.34, "DD-PBE0": 1.06, "HISS": 0.99, "HSE06, relaxed": 1.28}, "methods_agree_on_its_sign": true, "lowest_hydroxyls_beside_two_trapped_electrons_at_charge_−1,_from_346_starts": [{"hydrogen_is": "a hydroxyl", "hydrogen": [{"nearest_O_Å": 0.97, "next_O_Å": 2.35, "between_those_O_Å": 3.32, "nearest_O's_metals": "In at 2.13 Å (6 O), In at 2.30 Å (5 O), Sn at 2.42 Å (6 O)", "Bader_charge_e": 0.57}], "trapped_electrons": {"of_the_highest_filled_level": "In with 4 O has 21% (and gains 0.60 e), In with 5 O has 18% (and gains 0.46 e)", "closest_of_those_metals": "In–In at 2.87 Å, against 3.58 in the perfect film"}, "H's_wavenumbers_cm⁻¹": [3657, 899, 666], "film's_change": {"furthest_move": "O by 1.99 Å", "move_over_0.5_Å": "3 O and 1 In", "bonds_broken": "4 In–O", "bonds_made": "2 In–O and 1 Sn–O"}, "atoms_within_3.5_Å_xyz": "H 0.00 0.00 0.00; O 0.22 -0.90 0.30; O -0.33 2.14 -0.93; O 2.41 0.83 0.18; In -0.13 -2.27 -1.30; O 0.99 0.22 2.53; Sn 2.40 -0.79 1.36; In -0.59 -1.53 2.35; O -0.69 -0.79 -2.71; In 1.38 2.15 1.46; O -2.26 0.72 1.94; In -1.95 2.32 0.48; O 1.85 -1.57 -2.05; O -2.80 1.05 -1.17; In -1.33 1.27 -2.68; In 2.69 0.32 -1.88; O -2.26 -2.42 -0.93", "formation_energy_eV": {"r²SCAN": -0.02, "HSE06": -0.07, "DD-PBE0": -0.36, "HISS": -0.28, "HSE06, relaxed": -0.15}, "notes": ["Here, in r²SCAN, the highest filled level lies over the conduction edge or within 0.3 eV of it, so in a larger cell the band may take its electrons.", "The film doesn't go back once this form is undone, but in r²SCAN stays 0.86 eV over where it began, which could hide a gain of its own."]}, {"hydrogen_is": "a hydroxyl", "hydrogen": [{"nearest_O_Å": 0.974, "next_O_Å": 1.89, "between_those_O_Å": 2.78, "nearest_O's_metals": "In at 2.11 Å (6 O), In at 2.14 Å (6 O)", "Bader_charge_e": 0.6}], "trapped_electrons": {"of_the_highest_filled_level": "Sn with 4 O has 26% (and gains 0.90 e), In with 5 O has 5% (and gains 0.14 e)", "closest_of_those_metals": "Sn–In at 3.00 Å, against 3.34 in the perfect film"}, "H's_wavenumbers_cm⁻¹": [3522, 1067, 606], "film's_change": {"furthest_move": "O by 3.01 Å", "move_over_0.5_Å": "4 O and 1 In", "bonds_broken": "5 In–O and 1 Sn–O", "bonds_made": "5 In–O"}, "atoms_within_3.5_Å_xyz": "H 0.00 0.00 0.00; O -0.67 -0.69 0.17; O 1.76 0.66 0.19; O -0.79 2.29 -1.05; In -0.66 -2.20 -1.30; O 0.55 0.37 2.57; In -1.12 -1.00 2.24; Sn 2.10 -0.91 1.50; In 1.03 2.19 1.44; O 1.38 -1.50 -2.15; In 2.34 0.32 -1.82; O -1.14 -0.76 -2.78; O -2.61 0.79 1.93; In -2.33 2.39 0.39; In -1.71 1.30 -2.71", "formation_energy_eV": {"r²SCAN": 0.12, "HSE06": 0.0, "DD-PBE0": -0.28, "HISS": -0.23, "HSE06, relaxed": -0.08}, "notes": ["Here, in r²SCAN, the highest filled level lies over the conduction edge or within 0.3 eV of it, so in a larger cell the band may take its electrons.", "The film doesn't go back once this form is undone, but in r²SCAN stays 0.30 eV over where it began, which could hide a gain of its own."]}, {"hydrogen_is": "a hydroxyl", "hydrogen": [{"nearest_O_Å": 0.974, "next_O_Å": 1.98, "between_those_O_Å": 2.85, "nearest_O's_metals": "In at 2.11 Å (5 O), In at 2.21 Å (4 O)", "Bader_charge_e": 0.58}], "trapped_electrons": {"of_the_highest_filled_level": "In with 4 O has 19% (and gains 0.56 e), In with 4 O has 16% (and gains 0.52 e)", "closest_of_those_metals": "In–In at 2.90 Å, against 3.75 in the perfect film"}, "H's_wavenumbers_cm⁻¹": [3555, 972, 651], "film's_change": {"furthest_move": "O by 3.29 Å", "move_over_0.5_Å": "8 O and 3 In", "bonds_broken": "12 In–O", "bonds_made": "6 In–O and 1 Sn–O"}, "atoms_within_3.5_Å_xyz": "H 0.00 0.00 0.00; O -0.31 0.40 -0.83; O 1.47 -0.21 1.31; O 0.25 -2.31 0.00; In 0.68 2.26 -0.66; O -1.27 0.02 2.21; In -1.56 -1.74 1.05; In 2.11 -1.37 -1.12; O 0.19 2.47 1.38; Sn 0.53 0.91 2.63; In -2.39 0.72 -1.49; O 2.92 0.69 -0.67; O -3.22 -0.56 0.03; In 1.53 -2.37 1.94", "formation_energy_eV": {"r²SCAN": 0.2, "HSE06": -0.09, "DD-PBE0": -0.36, "HISS": -0.51, "HSE06, relaxed": -0.16}, "notes": ["The film doesn't go back once this form is undone, but in r²SCAN stays 1.16 eV over where it began, which could hide a gain of its own."]}], "that_level_with_the_lower_of_H⁻_and_a_hydroxyl_beside_two_trapped_electrons_eV": {"r²SCAN": 0.98, "HSE06": 0.9, "DD-PBE0": 0.63, "HISS": 0.53, "HSE06, relaxed": 0.84}, "methods_agree_on_that_one's_sign": true, "note_on_it": "In r²SCAN it rests on a shallow trap, whose electrons the band may take in a larger cell.", "notes": ["The defect was undone at 53 minima of charge +1, and the film gained under 0.05 eV at each."], "run_times": ["rough r²SCAN relaxations of a search, in our DFT code, 167 runs (155 to 156 atoms): 88 to 2,032 s each on 4 vCPUs (AMD EPYC, AMD EPYC 9755, Intel Xeon).", "r²SCAN single points at the search's sites, with the search for lower states, in our DFT code, 5 runs (156 atoms): 14 to 88 s each on one H100.", "r²SCAN relaxation and single point, in our DFT code, 11 runs (155 to 156 atoms): 135 to 498 s each on 8 vCPUs (AMD EPYC, AMD EPYC 9755, Intel Xeon).", "single points in HSE06, DD-PBE0, HISS, with the search for lower states, in our DFT code, 25 runs (155 to 156 atoms): 35 to 62 s each on one H100.", "HSE06 relaxation and single point, in our DFT code, 8 runs (155 to 156 atoms): 22 to 29 s each on one H100.", "single points in r²SCAN, HSE06, DD-PBE0, HISS, with the search for lower states, in our DFT code (155 atoms): 104 s on one H100.", "single points in HSE06, with the search for lower states, in our DFT code (155 atoms): 36 s on one H100.", "the whole cell's rough r²SCAN force constants, by finite differences, in our DFT code, 19 runs (156 atoms): 109 to 164 s each on one H100.", "r²SCAN saddle search and single point, in our DFT code, 17 runs (156 atoms): 185 to 1,038 s each on 8 vCPUs (AMD EPYC, AMD EPYC 9755, Intel Xeon).", "HSE06 saddle search and single point, in our DFT code, 16 runs (156 atoms): 27 to 68 s each on one H100.", "the molecule H₂ in each method, in our DFT code (2 atoms): 97 s on 8 vCPUs (AMD EPYC).", "r²SCAN force constants by finite differences, in our DFT code, 7 runs (156 atoms): 372 to 548 s each on 8 vCPUs (AMD EPYC 9755, Intel Xeon)."]}